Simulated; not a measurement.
{"formula": "Sc2MgPt4In", "space_group": "P4/mmm", "property": "orbital make-up of the electronic states", "method": {"name": "r²SCAN, with Löwdin's projections of the states", "program": "our DFT code", "known_error": "In our tests on 61 crystals, our DFT code and VASP agreed within 0.05 eV on a centre and 1 point on a share nine times in ten, but another choice of orbitals often changes a share by 10 to 60% of itself, and typically moves a centre by 0.1 eV, or by 0.3 for an early metal's d and 0.7 for a metal's p."}, "notes": ["Our DFT code projects the states on free atoms' orbitals, made orthogonal by Löwdin's method, and our own script averages over energy, so counts and shares are approximate.", "A shell's centre is the mean energy of the middle 80% of its filled states, over all its element's atoms, and its marks are the means around their 10% and 90% points. Its count includes its share of the bonds, so a formally empty shell has one too.", "Energies are from the Fermi level, and states are counted down to −12 eV, or −17 for Sc 3d, In 5s and In 5p. A shell may have gaps between its marks, so its centre is a mean and needn't be a level. Weight in a distant band can pull a mark far out, and the centre too.", "Densities of states are of both spins, and are converged to about 5%, except beside narrow peaks and in dips. Those at the Fermi level are averaged over about 0.1 eV, so beside a steep edge they take in its tail.", "The rest of the states lies in shells that aren't named, such as most elements' outer s, or in no orbital, as between the atoms. Most metals' empty p shells aren't projected on, so their neighbours' counts and shares take in part of that weight.", "The d shell of Sc is wide enough to take in part of the neighbours' states, so its weight in the filled states and at the Fermi level can be too high.", "These states are calculated without spin–orbit coupling, which would split In 5p and Pt 5d."], "values": {"filled_shells": {"Sc 3d": {"electrons_per_atom": 1.8, "centre_eV": -3.07, "lower_mark_eV": -5.5, "upper_mark_eV": -0.4}, "Pt 5d": {"electrons_per_atom": 9.1, "centre_eV": -3.53, "lower_mark_eV": -5.0, "upper_mark_eV": -2.0}, "In 5s": {"electrons_per_atom": 1.2, "centre_eV": -6.7, "lower_mark_eV": -8.8, "upper_mark_eV": -1.5}, "In 5p": {"electrons_per_atom": 2.4, "centre_eV": -3.93, "lower_mark_eV": -6.5, "upper_mark_eV": -0.6}}, "states_at_the_fermi_level_per_eV_per_atom": 0.48, "mean_states_per_eV_per_atom_in_ranges_from_the_fermi_level": {"−1.5 to 0 eV": 0.38, "−0.3 to 0 eV": 0.49, "0 to 0.3 eV": 0.46, "0 to 1.5 eV": 0.48}, "shares_at_the_fermi_level_percent": {"Pt 5d": 33, "Sc 3d": 29, "In 5p": 9, "In 5s": 2, "the rest": 27}, "states_at_the_fermi_level_per_eV_per_atom_of_its_element": {"Sc 3d": 0.56, "Pt 5d": 0.32, "In 5s": 0.087, "In 5p": 0.37}}, "structure": {"cell": {"a": 4.667, "c": 6.281}, "sites": [["Sc", "1a", 0, 0, 0], ["Sc", "1d", 0.5, 0.5, 0.5], ["Mg", "1b", 0, 0, 0.5], ["Pt", "4i", 0, 0.5, 0.2565], ["In", "1c", 0.5, 0.5, 0]], "relaxed_in": "r²SCAN", "starting_structure": "a calculated one from the Open Quantum Materials Database"}, "ground_state": {"method": "r²SCAN", "program": "our DFT code", "energy_above_hull_meV_per_atom": 13, "magnetic_order": "none"}, "notes_on_the_results": {"notes": ["Within 1.5 eV of the Fermi level the density of states, per eV and atom and averaged over about 0.1 eV, is highest (0.55) at +1.25 eV. Within 1.5 eV of the Fermi level it is lowest (0.25) at −1.20 eV."]}, "run_times": {"this_property": ["Our DFT code, r²SCAN single point with density of states (8 atoms, 384 k-points, 2,156-point k-mesh for the density of states): 16 s on 16 vCPUs (AMD EPYC)."]}}